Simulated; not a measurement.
{"formula": "Mn3Sn", "space_group": "Fm-3m", "property": "magnetic moments under pressure", "method": {"name": "r²SCAN, from cells of slightly less and more volume with the shape and atoms relaxed, at 0 K", "program": "dft", "known_error": "In our tests of r²SCAN on three strongly magnetic metals, the net moment's fall with pressure was within 12% of the measured one in two of them, but three times too small in YFe₂, and in 29 crystals whose d ln m/d ln V was 1 or more, another meta-GGA found no magnetic order in half, and typically differed by a factor of two in the rest."}, "notes": ["r²SCAN can give V, Cr or Mn moments that are too large, or that the real metal lacks, and may then make it far too soft. In one test, on ten metals in which a third or more of the atoms were of those elements and had at least 1 μB, three bulk moduli were 24 to 43% below the measured ones, and the rest within 18%.", "The values leave out spin–orbit coupling.", "The remaining notes are on the crystal's structure and ground state.", "r²SCAN can give a metal moments that are too large, or that the real one lacks, and can choose the wrong order.", "r²SCAN's large moments on Mn made several metals' volumes over 5% too large in our tests."], "caution": "Some of these results are doubtful; see the notes after them.", "structure": {"cell": {"a": 6.394}, "sites": [["Mn", "4a", 0, 0, 0], ["Mn", "8c", 0.25, 0.25, 0.25], ["Sn", "4b", 0.5, 0.5, 0.5]], "relaxed_in": "r²SCAN", "starting_structure": "a calculated one from the Alexandria database"}, "values": {"log_moment_slope_with_log_volume": 0.66, "hydrostatic_bulk_modulus_GPa": 76.7}, "measured": ["Measured on Mn3Sn (hexagonal kagome, antiferromagnetic, P63/mmc): bulk modulus 64.5 GPa (single crystal, 300 K, resonant ultrasound spectroscopy)."], "ground_state": {"method": "r²SCAN", "program": "dft", "energy_above_hull_meV_per_atom": 39, "magnetic_order": "ferrimagnetic"}, "notes_on_the_results": {"notes": ["With 2% less and more volume (steps of 0.02 in ln V), and the shape and atoms relaxed, in the same magnetic order, the pressure changes by +1.59 and −1.48 GPa, which is a bulk modulus of 76.7 GPa.", "The integral of the spin density's size, which is 3.03 μB per atom, changes by −1.36% when squeezed and by +1.29% when stretched, so d ln m/d ln V is 0.66. The net moment changes by −0.080 and +0.069 μB per formula unit.", "In this method a strain lowers the structure's energy, so it is mechanically unstable, and these results are for it with its symmetry kept.", "The remaining notes are on the crystal's structure and ground state.", "The crystal lies 39 meV per atom above another structure of this formula, one built by analogy with a form of Ni₃Sn, in space group Pm-3m.", "Another structure of this formula, a measured one (COD 1522909) in space group P6_3/mmc, lies 22 meV per atom below the crystal."]}, "run_times": {"this_property": ["r²SCAN relaxation in a fixed cell, 3 runs (4 atoms, 15×15×15 k-mesh, spin-polarised, 1 step): 7 to 8 s each on 16 vCPUs (AMD EPYC), summing to 22 s."]}}